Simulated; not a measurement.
{"formula": "In3(PO4)2", "space_group": "I-43d", "property": "point defect", "of": {"defect": "interstitial H"}, "method": {"name": "DD-RSH-CAM supercell at one k-point, with the atoms held where r²SCAN left them after a search in PBEsol, and corrected for its size", "program": "VASP 6.6.1, with our DFT code for the band gap and the permittivities, and pydefect 0.10.1 for the correction", "known_error": "Hydrogen's levels were 0.13 eV from measured ones on average in eight semiconductors, though in wide gaps it came out deep where a shallow state is also seen."}, "notes": ["VASP then ran DD-RSH-CAM on four of the defect's structures and on the perfect cell, with the atoms held. Those are the states that were stable in r²SCAN or might become so, and the hybrid hasn't tested any other charge. The valence-band top is the perfect cell's highest level, moved by r²SCAN's step from its k-point to the true top, and the gap of 5.7 eV is DD-RSH-CAM's by our DFT code. DD-RSH-CAM's share of exact exchange falls from 100% at short range to 27% at long range, which is the inverse of the crystal's electronic permittivity, and is half way between at 0.4 Å.", "Only its likeliest places were calculated, so a lower one may have been missed. Only the nearest neighbours are listed, so longer bonds may be left out.", "In our tests on nine oxides of Zn, Cd or main-group metals, DD-RSH-CAM's gap was always wider than the measured one, by 0.7 eV on average. So this gap may be too wide, and levels may lie nearer one edge or both than is given.", "The remaining notes are on the crystal's structure and ground state.", "The gap in r²SCAN is typically 20 to 30% too narrow, by our tests."], "caution": "Some of these results are doubtful; see the notes after them.", "values": {"host_band_gap_eV": 5.7, "stable_charges": [1, -1], "transition_levels": [{"charges": "+1/-1", "above_valence_band_eV": 4.23, "below_conduction_band_eV": 1.47}]}, "structure": {"cell": {"a": 11.165}, "sites": [["In", "24d", 0.2558, 0, 0.25], ["P", "16c", 0.0452, 0.0452, 0.0452], ["O", "16c", 0.214, 0.214, 0.214], ["O", "48e", 0.0376, 0.3812, 0.1263]], "relaxed_in": "r²SCAN", "starting_structure": "a measured one from the Crystallography Open Database"}, "ground_state": {"method": "r²SCAN", "program": "our DFT code", "energy_above_hull_meV_per_atom": 0, "magnetic_order": "none"}, "notes_on_the_results": {"notes": ["Charges from +1 to −1 were calculated, in a supercell of 52 atoms whose images lie 9.7 Å apart. There, at one mean-value k-point, away from Γ, VASP relaxed 15 defect structures with PBEsol, and then, with r²SCAN, the best at each charge that the defect held. A relaxation stops, often at its first step in the second functional, once it is predicted to gain under 4 meV more in the first or 8 meV in the second, and that gain is counted. One that runs out of steps may have up to 50 meV left. The size correction (after Kumagai and Oba) uses a static permittivity of 24.", "As the Fermi level rises through the gap, the defect's charge goes from +1 to −1. (+1/−1) lies 4.23 eV above the valence-band top and 1.47 eV below the conduction-band bottom. It takes more than one electron at once (negative U), and there the charge 0 lies 0.49 eV higher.", "Counting from the valence-band top, the study from r²SCAN's energies, in HSE06's gap of 4.5 eV, has (+1/−1) at 3.38 eV. That puts (+1/−1) 1.10 eV below HSE06's conduction-band bottom.", "At a charge of +1, it has 1 O at 0.98 Å. At a charge of −1, it has 1 P at 1.46 Å.", "At a charge of −1, DD-RSH-CAM leaves a force of 0.7 eV/Å, net of any in the perfect cell, on an atom, so that state might gain up to some tenths of an eV by relaxing.", "At a charge of +1 and −1 at least one starting structure didn't settle, or rearranged the whole cell, and is left out."]}, "run_times": {"this_property": ["Our DFT code, r²SCAN DFPT permittivity and Born charges with their ground state (52 atoms, 3×3×3 k-mesh, further k-points of its own for the field's response): 41 s on 16 vCPUs (AMD EPYC).", "Our DFT code, RPA@r²SCAN dielectric matrix at one q-point with its ground state (52 atoms, 1 k-point, 2,903 empty bands, 100 eV screening cutoff): 2.3 min on 16 vCPUs (AMD EPYC).", "Our DFT code, DD-RSH-CAM single point (52 atoms, 2×2×2 k-mesh): 2.0 min on 16 vCPUs (AMD EPYC).", "Our DFT code, DD-RSH-CAM's screened stand-in single point with band energies (52 atoms, 2×2×2 k-mesh, bands at 1 k-point): 3.4 min on 16 vCPUs (AMD EPYC).", "Our DFT code, r²SCAN single point (52 atoms, 3×3×3 k-mesh): 27 s on 4 vCPUs (AMD EPYC).", "Our DFT code, HSE06 single point with band energies (52 atoms, 2×2×2 k-mesh, bands at 1 k-point): 2.1 min on 16 vCPUs (AMD EPYC).", "Our DFT code, r²SCAN single point with band energies (52 atoms, 3×3×3 k-mesh, bands at 4 k-points): 16 s on 16 vCPUs (AMD EPYC).", "Our DFT code, r²SCAN DFPT Γ-point phonons, permittivity and Born charges with their ground state (52 atoms, 3×3×3 k-mesh, further k-points of its own for the field's response): 2.8 min on 16 vCPUs (AMD EPYC).", "pydefect, finite-size charge corrections, 28 runs: 2 to 3 s each on 4 vCPUs (AMD EPYC), summing to 57 s.", "Its runs, timed or not, include those on the perfect crystal, and the semilocal search for the defect's structures."]}}